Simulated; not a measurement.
{"formula": "CsCa(CO3)2", "space_group": "C2/c", "property": "Bader charges", "method": {"name": "r²SCAN, with Bader's analysis of the density", "program": "our DFT code", "known_error": "In our tests on over 100 crystals, our DFT code's and VASP's mean charges of an element differed by 0.01 e in the median, and by about 0.3 e at most, in perchlorates, where our DFT code's match a calculation with all the electrons."}, "notes": ["A Bader charge is not an oxidation state: in a salt it's usually smaller, and in an alloy it also counts how the atoms share the space.", "Our own script averages the atoms' charges, and gives any maximum of the density on a bond between two like atoms of a non-metal or metalloid to those atoms.", "Electrons between the atoms, as in an electride, count as an atom's unless the density has a maximum there.", "The remaining notes are on the crystal's structure and ground state.", "r²SCAN can give a metal moments that are too large, or that the real one lacks, and can choose the wrong order."], "caution": "The crystal's structure or ground state is in some doubt; see the notes after the results.", "structure": {"cell": {"a": 9.235, "b": 9.951, "c": 7.57, "beta": 114.47}, "sites": [["Cs", "4e", 0, 0.1062, 0.25], ["Ca", "4e", 0, 0.6353, 0.25], ["C", "8f", 0.2161, 0.3874, 0.2328], ["O", "8f", 0.086, 0.3619, 0.0855], ["O", "8f", 0.1657, 0.1918, 0.7238], ["O", "8f", 0.225, 0.5089, 0.8354]], "relaxed_in": "r²SCAN", "starting_structure": "a calculated one from the Alexandria database"}, "values": {"mean_charges_e": {"Cs": 0.91, "Ca": 1.69, "C": 2.4, "O": -1.23}, "mean_basin_volumes_Å3": {"Cs": 35.0, "Ca": 12.3, "C": 3.1, "O": 17.3}}, "ground_state": {"method": "r²SCAN", "program": "our DFT code", "energy_above_hull_meV_per_atom": 65, "magnetic_order": "ferromagnetic", "kind_of_order_is_decided_in_this_method": false}, "notes_on_the_results": {"notes": ["The remaining notes are on the crystal's structure and ground state.", "The crystal's relaxation moved far from the starting structure.", "The magnetic order is undecided, since a rougher run with opposed spins, which are slight within the atomic spheres, ended near or below parallel spins and wasn't followed up.", "The crystal's carriers and moments are those of holes in its anions' p bands. A functional without exact exchange spreads such holes too far, and so can a hybrid on the same symmetric structure. A real crystal would probably trap them, on single anions or in bonds between two, and not be a magnetic metal."]}, "run_times": {"this_property": ["Our DFT code, r²SCAN single point with Bader charges (20 atoms, 270 k-points, spin-polarised): 78 s on 16 vCPUs (Intel Xeon)."]}}